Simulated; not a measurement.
{"formula": "CaMgGa3", "space_group": "Cmcm", "property": "plasma frequency and Fermi velocity", "method": {"name": "r²SCAN", "program": "The DFT code and BoltzTraP2 26.3.1", "known_error": "In our tests on 28 metals, its plasma frequencies missed the measured ones by 13% in the median and were mostly too high, most of all in the magnets Fe and FeSn, at 1.7 and 2.6 times the measured."}, "notes": ["BoltzTraP2 interpolated the bands from 455 irreducible k-points. The sums over the Fermi surface are at 300 K, without spin–orbit coupling. The plasma frequency is Drude's, unscreened. All electrons are taken to have one mean free path λ, which isn't calculated. Correlations that make electrons heavier are left out."], "structure": {"cell": {"a": 4.254, "b": 24.243, "c": 4.195}, "sites": [["Ca", "4c", 0, 0.0773, 0.25], ["Mg", "4c", 0, 0.794, 0.25], ["Ga", "4c", 0, 0.3731, 0.25], ["Ga", "4c", 0, 0.4746, 0.25], ["Ga", "4c", 0, 0.682, 0.25]], "relaxed_in": "r²SCAN", "starting_structure": "a calculated one from the Alexandria database"}, "values": {"plasma_frequency_eV": 4.63, "rms_fermi_velocity_1e5_m_per_s": 6.85, "resistivity_times_mean_free_path_1e-16_ohm_m2": 16.7, "lowest_plasma_frequency_eV": 2.85, "highest_plasma_frequency_eV": 5.36, "resistivity_times_mean_free_path_along_best_axis_1e-16_ohm_m2": 12.6, "resistivity_times_mean_free_path_along_worst_axis_1e-16_ohm_m2": 40.1}, "ground_state": {"method": "r²SCAN", "program": "dft", "energy_above_hull_meV_per_atom": 28, "magnetic_order": "none"}, "notes_on_the_results": {"notes": ["The plasma frequency is 5.36 eV along a, 5.24 along c and 2.85 along b, with a root mean square of 4.63. On their own k-mesh, these sums have 0.38 states per eV and atom at the Fermi level.", "The resistivity times λ is 12.6 × 10⁻¹⁶ Ω m² along a, 13.3 along c and 40.1 along b, with a harmonic mean of 16.7.", "The remaining notes are on the crystal's structure and ground state.", "The crystal lies 28 meV per atom above another structure of this formula, one from OQMD in space group I-4m2."]}, "run_times": {"this_property": ["r²SCAN single point with band energies, 5 runs (10 atoms, 196 k-points): from 9 s (bands at 80 k-points) to 24 s (bands at 455 k-points) on 16 vCPUs (AMD EPYC), summing to 92 s.", "BoltzTraP2, band interpolation and Boltzmann transport, 3 runs (10 atoms, 7 bands): from 7 s (455 irreducible k-points) to 8 s (179 irreducible k-points) on 4 vCPUs (Intel Xeon), summing to 23 s.", "Together these used 26 vCPU-minutes."]}}